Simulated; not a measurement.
{"material": "amorphous Al₀.₇Ta₀.₃O₁.₅₄N₀.₁₇ on GaN", "family": "amorphous insulators on GaN and silicon carbide", "design": {"channel": "GaN", "host": "Al", "guest": "Ta", "share": 0.3, "nitrogen": 0.1}, "what": "one cell of amorphous Al₀.₇Ta₀.₃O₁.₅₄N₀.₁₇", "formula": "Al30Ta13N7O67", "method": "Quenched from the melt with the learned potential PET-MAD, which also gave the vibrations, and relaxed with its cell in r²SCAN (our DFT code). The gap with vibrations is from one snapshot, so its difference from the gap at rest is noisy. A gap is at Γ. It passes over one filled level for every 20 anions, and up to as many empty ones that are spread over fewer than ten atoms. The number of empty levels that are passed over is 2 in r²SCAN, 1 in HSE06, and in dielectric-dependent PBE0 0 at rest and 1 in the snapshot. So those four gaps may not all end on the same level. With no empty level passed over in each, and the same filled ones, the gaps would be 3.90, 4.92, 6.31 and 5.70 eV. Our DFT code is version 0.2.0, and VASP is version 6.6.1, in our patched build r10. PET-MAD gives forces in two ways, as the gradient of its energy and by a quicker direct prediction, which needn't agree with it. This cell was quenched with the gradient, and the glasses in the method's own check against measurements with the direct forces. The optical permittivity is from r²SCAN in VASP.", "check_against_measurements": {"summary": "Barriers for holes were compared with 18 photoemission values from three groups, mostly of simple oxides on GaN. A change of insulator within one group's values was 0.63 eV off, against 1.03 eV for predicting no change, but among the metal oxides alone it was hardly better than predicting no change. Barriers for electrons failed the same check (1.6 eV off, no better than no change), and oxynitrides, the interface's own dipole and the other properties are unchecked.", "properties": {"barrier for holes": {"bar": "missed, with an error in a change of 0.63 eV, where 0.5 was allowed and predicting no change gives 1.03", "least_change_taken_as_resolved": "0.65 eV"}}, "failed": {"barrier for electrons": "an error in a change of 1.63 eV, against a bar of 0.50 and 1.60 for predicting no change"}}, "known_limit": "Against 12 measured cases on GaN and SiC, ten of this method's conduction edges were within about 0.8 eV, as often high as low. MgO's was about 3 eV too low, and that of an oxide of Al and Ti 1.5 eV too high. So a change in the barrier for electrons between insulators was no better than predicting none.", "caveats": ["By our own rule, a cell is partly crystallised if its cations' strongest Bragg peak is over half a perfect crystal's. Glassy ones have 0.15 to 0.4 of it, and some lie between.", "The hybrid's gaps of these glasses can miss those of real films by about 2 eV either way. Silica's is 9.9 eV against a measured 8.9 (Afanas'ev and Stesmans, 2000), and MgO's barriers on GaN are 2.3 eV for holes and 0.1 for electrons, against a measured 1.2 and 2.8 (Supardan and colleagues, 2019)."], "quench_ps": 13.8, "partly_crystallised": false, "density_g_cm3": 4.529, "optical_permittivity_zz": 3.137, "gap_ev": {"r2scan": 4.087, "hse06": 4.978, "dielectric_dependent_pbe0": 6.309, "dielectric_dependent_pbe0_with_vibrations": 6.076}, "cations": {"Al": {"anions_around": 4.133, "median_bond_angstrom": 1.796}, "Ta": {"anions_around": 5.692, "median_bond_angstrom": 1.969}}, "largest_force_left_ev_angstrom": 0.029, "structure_from_learned_potential": {"lattice_angstrom": [[11.684, 0.0, 0.0], [0.0, 11.684, 0.0], [0.0, 0.0, 11.684]], "sites_fractional": [["Al", 0.4777, 0.1664, 0.4562], ["O", 0.073, 0.1668, 0.7245], ["Al", 0.6024, 0.8337, 0.1799], ["O", 0.9858, 0.9669, 0.8757], ["O", 0.3999, 0.2188, 0.5686], ["O", 0.8574, 0.5169, 0.7718], ["O", 0.7134, 0.3882, 0.6612], ["Al", 0.4062, 0.7339, 0.2335], ["O", 0.8189, 0.6585, 0.2434], ["Al", 0.4256, 0.5571, 0.6453], ["O", 0.7704, 0.9045, 0.5281], ["O", 0.7666, 0.1862, 0.2786], ["O", 0.9164, 0.6458, 0.993], ["N", 0.6858, 0.9445, 0.2692], ["Ta", 0.5868, 0.8013, 0.8077], ["O", 0.4776, 0.3133, 0.7812], ["O", 0.2128, 0.9455, 0.7504], ["O", 0.5115, 0.5869, 0.768], ["O", 0.9097, 0.7338, 0.6765], ["O", 0.6203, 0.3669, 0.1746], ["O", 0.3376, 0.8053, 0.3469], ["O", 0.5284, 0.1373, 0.2151], ["O", 0.3305, 0.6082, 0.2961], ["O", 0.7252, 0.8057, 0.0923], ["O", 0.7207, 0.5921, 0.6041], ["Al", 0.9635, 0.9601, 0.0185], ["Ta", 0.6096, 0.4495, 0.0377], ["O", 0.9291, 0.3049, 0.7533], ["Al", 0.7009, 0.0372, 0.9366], ["Al", 0.2191, 0.0975, 0.3422], ["Ta", 0.1929, 0.1147, 0.0636], ["O", 0.6963, 0.6722, 0.8449], ["Ta", 0.5199, 0.1984, 0.8811], ["O", 0.5694, 0.0526, 0.0071], ["O", 0.6415, 0.5129, 0.3756], ["O", 0.6647, 0.426, 0.8861], ["Al", 0.6575, 0.9317, 0.4335], ["Al", 0.5379, 0.7543, 0.5279], ["O", 0.5041, 0.4419, 0.5837], ["O", 0.4706, 0.5208, 0.0205], ["O", 0.0764, 0.5809, 0.7903], ["Al", 0.4988, 0.2795, 0.1738], ["Al", 0.9582, 0.6477, 0.3207], ["O", 0.3051, 0.9253, 0.9601], ["Ta", 0.8825, 0.3962, 0.6339], ["O", 0.9906, 0.5088, 0.3546], ["N", 0.8057, 0.3556, 0.4758], ["O", 0.6828, 0.9139, 0.8541], ["Al", 0.7953, 0.9247, 0.1595], ["N", 0.4075, 0.6711, 0.5441], ["Al", 0.8067, 0.672, 0.0875], ["O", 0.5129, 0.8899, 0.4682], ["O", 0.4828, 0.7442, 0.9406], ["Al", 0.4697, 0.0324, 0.1152], ["Al", 0.6814, 0.6422, 0.3161], ["Al", 0.1657, 0.8786, 0.6207], ["Ta", 0.6925, 0.5353, 0.7626], ["Al", 0.0316, 0.6466, 0.657], ["Al", 0.3775, 0.8184, 0.0266], ["N", 0.0888, 0.7216, 0.2558], ["O", 0.348, 0.1156, 0.0846], ["Al", 0.3452, 0.962, 0.8216], ["Al", 0.6496, 0.0988, 0.2926], ["Al", 0.1965, 0.6319, 0.1861], ["O", 0.7018, 0.5681, 0.0763], ["O", 0.5598, 0.7004, 0.24], ["O", 0.6059, 0.0797, 0.4364], ["O", 0.6248, 0.78, 0.6502], ["O", 0.9235, 0.1177, 0.4533], ["O", 0.9384, 0.887, 0.1582], ["O", 0.9741, 0.296, 0.2563], ["N", 0.1474, 0.7252, 0.5885], ["O", 0.1725, 0.1404, 0.4785], ["O", 0.3057, 0.7137, 0.112], ["O", 0.1038, 0.2618, 0.0485], ["O", 0.6735, 0.1586, 0.8514], ["O", 0.3111, 0.4617, 0.6775], ["Al", 0.4082, 0.3369, 0.6526], ["O", 0.1555, 0.9683, 0.312], ["Ta", 0.282, 0.4464, 0.3088], ["Ta", 0.045, 0.1376, 0.5625], ["Ta", 0.7983, 0.7485, 0.5624], ["O", 0.3691, 0.074, 0.3806], ["O", 0.4091, 0.0973, 0.8319], ["O", 0.391, 0.3411, 0.2567], ["Ta", 0.0596, 0.2845, 0.8717], ["O", 0.2942, 0.5994, 0.8695], ["O", 0.6612, 0.7353, 0.4356], ["O", 0.0501, 0.9813, 0.6206], ["O", 0.4994, 0.2852, 0.0192], ["O", 0.4514, 0.8747, 0.7629], ["O", 0.8175, 0.0179, 0.0369], ["O", 0.1022, 0.9828, 0.0902], ["O", 0.182, 0.184, 0.2217], ["O", 0.1499, 0.1257, 0.9053], ["Al", 0.0755, 0.4486, 0.4586], ["Al", 0.0805, 0.8767, 0.2247], ["O", 0.9864, 0.4101, 0.9374], ["O", 0.897, 0.7123, 0.4461], ["Ta", 0.2635, 0.6998, 0.4689], ["N", 0.186, 0.4702, 0.1814], ["Al", 0.9578, 0.5505, 0.8883], ["O", 0.9979, 0.5119, 0.5878], ["Al", 0.3741, 0.9286, 0.4248], ["Al", 0.0902, 0.0263, 0.7903], ["Ta", 0.8765, 0.2507, 0.3703], ["Al", 0.108, 0.325, 0.1971], ["N", 0.4586, 0.88, 0.1497], ["O", 0.1682, 0.3502, 0.3729], ["O", 0.2088, 0.5391, 0.456], ["O", 0.5648, 0.2894, 0.4198], ["Al", 0.4338, 0.6046, 0.9033], ["O", 0.2782, 0.8863, 0.5269], ["O", 0.011, 0.3087, 0.5352], ["Ta", 0.6435, 0.4062, 0.49], ["Al", 0.2138, 0.509, 0.7907], ["O", 0.1811, 0.3645, 0.8252]]}, "structure_after_r2scan": {"lattice_angstrom": [[11.618, 0.099, 0.061], [0.099, 11.774, -0.143], [0.061, -0.143, 11.614]], "sites_fractional": [["Al", 0.4759, 0.1691, 0.4527], ["O", 0.0812, 0.1725, 0.7247], ["Al", 0.6014, 0.833, 0.185], ["O", 0.9807, 0.984, 0.8757], ["O", 0.3936, 0.2247, 0.5631], ["O", 0.8556, 0.5157, 0.7727], ["O", 0.712, 0.3883, 0.6587], ["Al", 0.4057, 0.7331, 0.2321], ["O", 0.8179, 0.6589, 0.2432], ["Al", 0.423, 0.5583, 0.646], ["O", 0.7649, 0.9014, 0.5341], ["O", 0.7725, 0.1781, 0.2799], ["O", 0.9152, 0.6439, 0.9929], ["N", 0.6856, 0.9417, 0.2744], ["Ta", 0.5866, 0.8015, 0.812], ["O", 0.4788, 0.3109, 0.7779], ["O", 0.2107, 0.9411, 0.756], ["O", 0.5083, 0.5841, 0.7702], ["O", 0.9065, 0.732, 0.6796], ["O", 0.6231, 0.3635, 0.1713], ["O", 0.3413, 0.803, 0.3509], ["O", 0.5348, 0.1373, 0.2151], ["O", 0.3298, 0.6088, 0.291], ["O", 0.7237, 0.8038, 0.0931], ["O", 0.7248, 0.5878, 0.6031], ["Al", 0.9612, 0.9685, 0.019], ["Ta", 0.6098, 0.4481, 0.0376], ["O", 0.9312, 0.3059, 0.7498], ["Al", 0.7, 0.0359, 0.9346], ["Al", 0.2208, 0.0941, 0.337], ["Ta", 0.1977, 0.1107, 0.0603], ["O", 0.6917, 0.6708, 0.8493], ["Ta", 0.518, 0.1966, 0.8775], ["O", 0.5646, 0.0508, 0.0011], ["O", 0.644, 0.5099, 0.3725], ["O", 0.667, 0.4265, 0.8843], ["Al", 0.6549, 0.9341, 0.4389], ["Al", 0.5358, 0.7543, 0.5296], ["O", 0.5028, 0.4426, 0.583], ["O", 0.4708, 0.5233, 0.023], ["O", 0.0747, 0.5778, 0.7907], ["Al", 0.5021, 0.277, 0.1713], ["Al", 0.9587, 0.6491, 0.3168], ["O", 0.3046, 0.9363, 0.9686], ["Ta", 0.884, 0.3965, 0.6327], ["O", 0.9913, 0.5123, 0.3516], ["N", 0.807, 0.3526, 0.4744], ["O", 0.6876, 0.9104, 0.8529], ["Al", 0.7938, 0.9222, 0.1597], ["N", 0.4064, 0.6708, 0.5456], ["Al", 0.8038, 0.6698, 0.0876], ["O", 0.5115, 0.8909, 0.4757], ["O", 0.4783, 0.7461, 0.9418], ["Al", 0.4714, 0.0333, 0.1163], ["Al", 0.6802, 0.6388, 0.315], ["Al", 0.1623, 0.8779, 0.6245], ["Ta", 0.6891, 0.5348, 0.7616], ["Al", 0.0306, 0.6453, 0.659], ["Al", 0.3747, 0.8242, 0.0305], ["N", 0.087, 0.7216, 0.2502], ["O", 0.3529, 0.1224, 0.0889], ["Al", 0.3423, 0.9658, 0.8256], ["Al", 0.6529, 0.0972, 0.2964], ["Al", 0.1977, 0.6303, 0.1818], ["O", 0.7005, 0.5655, 0.0801], ["O", 0.559, 0.7003, 0.2403], ["O", 0.6044, 0.0807, 0.4401], ["O", 0.6218, 0.7734, 0.6534], ["O", 0.9273, 0.1144, 0.4542], ["O", 0.9392, 0.8908, 0.1564], ["O", 0.9747, 0.2962, 0.2543], ["N", 0.1454, 0.7255, 0.591], ["O", 0.174, 0.1385, 0.475], ["O", 0.3044, 0.7181, 0.1115], ["O", 0.1072, 0.2594, 0.0471], ["O", 0.6728, 0.1545, 0.8484], ["O", 0.3095, 0.464, 0.6779], ["Al", 0.4076, 0.3398, 0.6515], ["O", 0.1619, 0.9644, 0.3047], ["Ta", 0.2838, 0.4488, 0.3061], ["Ta", 0.0472, 0.1406, 0.5622], ["Ta", 0.7971, 0.7464, 0.5634], ["O", 0.3709, 0.0706, 0.3786], ["O", 0.4034, 0.1002, 0.8288], ["O", 0.3941, 0.3399, 0.2573], ["Ta", 0.0655, 0.2843, 0.8727], ["O", 0.2908, 0.5995, 0.8754], ["O", 0.6596, 0.7303, 0.4377], ["O", 0.0509, 0.9866, 0.6249], ["O", 0.4996, 0.2864, 0.0163], ["O", 0.451, 0.8773, 0.7687], ["O", 0.8114, 0.0173, 0.0402], ["O", 0.1013, 0.9847, 0.0861], ["O", 0.1803, 0.1804, 0.2205], ["O", 0.1577, 0.1258, 0.9018], ["Al", 0.0749, 0.4514, 0.4546], ["Al", 0.0814, 0.8748, 0.2198], ["O", 0.9869, 0.4092, 0.9385], ["O", 0.8987, 0.7136, 0.4457], ["Ta", 0.2633, 0.701, 0.4697], ["N", 0.1895, 0.4691, 0.1768], ["Al", 0.9558, 0.5462, 0.888], ["O", 0.9978, 0.5119, 0.5863], ["Al", 0.3728, 0.9287, 0.4275], ["Al", 0.0894, 0.0319, 0.788], ["Ta", 0.882, 0.2459, 0.3698], ["Al", 0.1113, 0.3245, 0.1984], ["N", 0.458, 0.8827, 0.1531], ["O", 0.1683, 0.3528, 0.3657], ["O", 0.2096, 0.5409, 0.454], ["O", 0.5672, 0.2885, 0.4189], ["Al", 0.4313, 0.6061, 0.9077], ["O", 0.273, 0.8868, 0.5271], ["O", 0.0136, 0.3095, 0.5292], ["Ta", 0.6445, 0.4067, 0.488], ["Al", 0.2132, 0.5083, 0.7948], ["O", 0.187, 0.3647, 0.8292]]}, "run_times": ["r²SCAN and HSE06 on the channel's crystal in our DFT code (4 atoms): 11 s on 16 vCPUs (Intel Xeon).", "melt and quench of the insulator on the channel with PET-MAD, 10 runs (296 atoms): 775 to 1,943 s each on 16 vCPUs (AMD EPYC, Intel Xeon).", "r²SCAN relaxation of the stack in our DFT code, 10 runs (386 atoms): 310 to 658 s each on 16 vCPUs (AMD EPYC, Intel Xeon).", "melt, quench and vibrations of the glass with PET-MAD, on its energy's gradient, 6 runs (117 atoms): 4,032 to 4,172 s each on 4 vCPUs (AMD EPYC).", "r²SCAN relaxation of the glass in our DFT code, 6 runs (117 atoms): 102 to 242 s each on 16 vCPUs (AMD EPYC, Intel Xeon).", "levels of the glass in our DFT code, once with HSE06 and twice with dielectric-dependent PBE0, 6 runs (117 atoms): 168 to 383 s each on 16 vCPUs (AMD EPYC, Intel Xeon)."]}